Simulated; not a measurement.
{"material": "amorphous SiO₂/largely crystalline HfO₂ with an oxide layer of Sm, at 10.9×10¹⁴ cations/cm²", "family": "thinner and thicker dipole layers between amorphous silica and largely crystalline hafnia", "design": {"dopant": "Sm", "codopant": null, "share": 50, "cations": 12}, "added_cations_1e14_per_cm2": {"Sm": 10.88}, "method": "Learned potentials made this structure. NEP89 quenched the two films, and PET-MAD relaxed them, and then, with every mass set to 25 u, melted the middle of the stack at 5000 K, held it at 3200 K for 4.5 ps, cooled it to 1400 K in 9 ps and then to 100 K, and relaxed it. r²SCAN in our DFT code at 500 eV (PAW, Γ point, dipole correction) then relaxed it for up to 12 steps, towards 0.12 eV/Å. Atoms tagged 0 stayed where the potentials put them, and those tagged 2 moved as one body. The undoped stacks' and crystalline oxides' values were calculated beforehand in our DFT code, with the same PAW files. A threshold shift is the vacuum step of a blank, which is the same stack with a layer of HfO₂, less this stack's. The learned potential is poor for open 4f shells, so it melted Y in place of Sm, and only the DFT relaxation tells the two apart. There Sm is trivalent, with its 4f electrons held in the core, so their levels are left out of the gap. The blank's layer has as many cations as this one. What HSE06 adds to the blank is taken from a blank with eight. No cell was tested for whether bonds still join the silica to the hafnia.", "check_against_measurements": "At this dose the method failed its check. With La, Al and Y, mean shifts from the blank were 0.37 V off, where predicting no shift gives 0.29, though the three came out in the measured order. From the stack with no layer, which wasn't the check's zero, they were 0.20 V off. The measured values were interpolated or scaled from other doses, and the other elements and quantities are unchecked at this one. No measured shift was compared for Sm.", "limits": "There is no silicon channel, gate metal or fixed charge, and the layer was put at the interface by hand. The potentials have no explicit long-range electrostatics. PET-MAD's energies favour large dipoles more than r²SCAN's do, so it probably exaggerates differences between layers. The slab's free faces can set its gap. The melt's height is fixed by an assumed volume for each oxide, which the added thickness mostly repeats.", "note": "This is one small glass. Its step scatters from glass to glass by 0.6 to 1.2 V, depending on the layer, so only the mean of many is a prediction. A state's shares are as our DFT code divides it among the atoms, and another division would give other shares.", "caution": "Some of these results are doubtful; see the notes after them.", "zero_of_the_shifts": "The blank only adds HfO₂ to HfO₂, which should shift nothing, yet its vacuum step lies 0.41 ± 0.05 V from that of the stack with no layer, for an unknown cause. So the zero of these shifts is unsure by about that much, and those from the blank were mostly more negative than the measured ones.", "threshold_shift_of_all_cells_V": {"mean": -0.687, "standard_error": 0.083, "cells": 125, "mean_from_the_stack_with_no_layer": -0.275}, "r2SCAN": {"vacuum_step_hafnia_less_silica_eV": -0.914, "slab_gap_eV": 4.352, "highest_filled_state_shares": {"Si": 0.0, "O": 0.95, "Hf": 0.02, "Sm": 0.02}, "lowest_empty_state_shares": {"Si": 0.04, "O": 0.6, "Hf": 0.08, "Sm": 0.28}, "threshold_shift_V": -1.669, "largest_force_left_eV_per_angstrom": 0.708, "dopants": {"Sm": {"effective_coordination_number": 5.09, "oxygen_bond_angstrom": 2.321, "share_of_its_oxygens_on_Si": 0.46, "share_of_its_oxygens_on_Hf": 0.41}}, "Si_O_Si_bridges": 40, "oxygens_on_one_Si": 16, "O_O_bonds": 0}, "structure_from_the_learned_potentials": {"cell_angstrom": [10.5, 10.5, 31.0], "elements": "Si O O O O O Si O O O O O Si Si O Si O O O Si O O O Si O Si Si Si O O Si Si O Si Si Si O O O Si Si O Si O O Si O O O O O Si O Si O O O O Si O Si O Si O O O O O O O O O O O O O O O Hf Hf O O O O O Hf Hf Hf Hf O O O O O O O Hf O Hf Hf O Hf O Hf Hf O O O O O Hf O O O O O O Hf O O O Hf O O Hf Hf O Hf O O Hf O Hf Hf O Hf O O O O O O Hf Hf O O Sm O Sm O O O O O Sm Sm O O Sm O Sm O O Sm Sm Sm O O O Sm Sm O Sm O", "tags": "110111110011111110000100100001110110001000001000001010101010001011100111111222121221212111212211212222212221112112122112121111122212212211122211111111111111111111111111111111", "positions_angstrom": [[1.447, 4.846, 11.365], [9.852, 2.587, 12.675], [5.498, 1.942, 7.899], [1.515, 7.284, 13.881], [2.665, 9.522, 18.058], [3.707, 8.021, 9.994], [2.592, 6.96, 9.502], [9.105, 0.287, 19.897], [8.62, 5.064, 6.799], [3.021, 6.167, 8.105], [6.225, 4.543, 16.828], [10.452, 4.897, 10.717], [5.21, 8.128, 10.708], [0.185, 1.386, 11.902], [8.566, 6.243, 12.068], [8.22, 2.82, 12.638], [7.966, 3.882, 11.334], [2.45, 4.68, 5.896], [6.457, 4.384, 8.128], [3.416, 8.642, 6.36], [3.221, 0.674, 7.539], [8.276, 5.744, 9.4], [1.993, 8.897, 7.156], [6.089, 3.212, 7.077], [4.228, 2.262, 12.47], [8.752, 9.887, 7.421], [2.376, 6.126, 6.59], [6.188, 8.374, 7.911], [5.011, 3.895, 6.073], [3.717, 1.587, 10.0], [8.824, 6.753, 13.653], [3.081, 2.271, 11.365], [9.232, 0.253, 6.122], [8.847, 5.184, 10.819], [1.06, 5.777, 14.273], [0.744, 7.982, 7.683], [3.233, 3.182, 7.892], [9.786, 8.64, 7.594], [1.133, 7.625, 9.214], [7.53, 5.58, 7.915], [8.826, 3.444, 6.7], [0.48, 1.343, 7.739], [0.002, 1.269, 6.18], [3.533, 9.895, 5.33], [5.414, 6.722, 11.487], [3.462, 3.5, 6.292], [7.404, 2.807, 6.229], [4.726, 8.61, 7.293], [8.807, 0.345, 8.74], [3.287, 2.171, 5.386], [3.891, 3.512, 19.918], [3.953, 1.818, 8.441], [2.397, 3.66, 10.85], [2.821, 0.724, 5.933], [2.319, 1.691, 18.232], [9.991, 2.781, 5.773], [10.338, 0.031, 12.697], [9.069, 2.975, 8.242], [2.045, 8.101, 17.43], [6.768, 6.92, 7.493], [9.789, 1.638, 8.799], [0.836, 6.633, 6.752], [2.889, 0.496, 17.265], [7.237, 9.408, 7.247], [5.088, 9.21, 11.895], [10.296, 1.664, 10.324], [1.392, 4.857, 12.961], [3.229, 7.18, 5.679], [1.272, 0.677, 5.419], [2.328, 6.164, 10.911], [1.807, 1.448, 11.957], [6.225, 8.509, 9.517], [1.009, 5.603, 21.283], [9.028, 5.399, 21.938], [0.967, 1.949, 21.8], [10.091, 5.393, 25.621], [2.034, 5.399, 25.66], [7.602, 3.651, 23.852], [2.439, 1.858, 20.355], [0.886, 0.143, 25.241], [7.378, 1.532, 17.638], [10.128, 3.642, 23.664], [2.035, 8.892, 25.66], [6.297, 1.882, 21.776], [4.836, 5.405, 25.602], [10.354, 0.172, 21.527], [3.466, 8.898, 24.126], [10.369, 3.684, 21.443], [2.66, 5.251, 20.089], [8.961, 1.861, 21.99], [4.837, 1.904, 25.604], [1.267, 0.16, 20.089], [10.128, 7.145, 23.664], [4.877, 7.15, 23.644], [3.096, 9.519, 13.773], [3.794, 0.184, 20.095], [8.719, 5.4, 24.148], [1.306, 3.573, 19.868], [8.718, 1.901, 24.148], [0.886, 7.145, 25.243], [7.604, 7.152, 23.853], [6.127, 0.153, 25.236], [4.836, 8.902, 25.6], [2.542, 9.015, 20.263], [0.888, 3.644, 25.243], [2.348, 0.145, 23.842], [4.876, 3.648, 23.647], [3.737, 1.919, 22.004], [3.613, 7.175, 20.105], [6.24, 5.373, 21.539], [6.128, 3.652, 25.235], [8.199, 8.977, 18.023], [3.722, 8.943, 21.986], [7.276, 5.402, 25.665], [3.754, 5.295, 21.943], [2.35, 3.648, 23.845], [10.091, 8.901, 25.62], [7.673, 8.951, 20.256], [4.512, 0.668, 17.113], [2.038, 1.894, 25.66], [6.252, 8.899, 21.777], [6.128, 7.152, 25.232], [6.469, 3.434, 19.748], [8.891, 5.951, 17.609], [5.151, 7.131, 21.47], [9.696, 7.651, 17.954], [1.009, 8.731, 21.593], [3.467, 1.897, 24.128], [7.278, 1.904, 25.67], [7.6, 0.154, 23.854], [5.177, 3.635, 21.519], [7.276, 8.904, 25.666], [3.466, 5.4, 24.128], [5.151, 0.14, 21.562], [2.348, 7.148, 23.841], [8.718, 8.903, 24.146], [8.946, 8.959, 21.953], [9.057, 3.466, 19.958], [9.916, 3.126, 16.734], [4.875, 0.151, 23.647], [10.096, 1.894, 25.616], [10.126, 0.141, 23.661], [10.285, 7.135, 21.63], [7.728, 1.861, 20.303], [2.652, 5.32, 18.156], [6.533, 7.314, 19.86], [9.56, 1.136, 17.355], [7.451, 6.37, 14.419], [8.307, 10.251, 13.781], [6.34, 10.206, 14.842], [1.245, 7.672, 18.85], [3.676, 3.405, 16.562], [9.398, 0.08, 15.563], [9.217, 7.351, 19.923], [1.611, 3.651, 17.245], [3.497, 7.556, 12.967], [4.496, 5.979, 14.069], [0.644, 8.288, 16.551], [6.48, 10.175, 16.99], [6.519, 0.118, 19.899], [4.055, 5.498, 16.2], [1.887, 0.439, 16.013], [7.652, 3.696, 13.89], [8.265, 4.531, 15.979], [6.204, 5.3, 12.984], [7.738, 5.366, 19.886], [9.906, 5.757, 14.431], [3.257, 7.497, 16.625], [9.269, 8.266, 13.75], [4.786, 0.312, 13.365], [0.97, 9.504, 14.535], [7.466, 1.407, 12.562], [5.311, 2.838, 17.823], [1.745, 5.142, 15.553]]}, "structure_after_r2SCAN": {"cell_angstrom": [10.5, 10.5, 31.0], "elements": "Si O O O O O Si O O O O O Si Si O Si O O O Si O O O Si O Si Si Si O O Si Si O Si Si Si O O O Si Si O Si O O Si O O O O O Si O Si O O O O Si O Si O Si O O O O O O O O O O O O O O O Hf Hf O O O O O Hf Hf Hf Hf O O O O O O O Hf O Hf Hf O Hf O Hf Hf O O O O O Hf O O O O O O Hf O O O Hf O O Hf Hf O Hf O O Hf O Hf Hf O Hf O O O O O O Hf Hf O O Sm O Sm O O O O O Sm Sm O O Sm O Sm O O Sm Sm Sm O O O Sm Sm O Sm O", "tags": "110111110011111110000100100001110110001000001000001010101010001011100111111222121221212111212211212222212221112112122112121111122212212211122211111111111111111111111111111111", "positions_angstrom": [[1.41, 4.78, 11.15], [9.835, 2.469, 12.609], [5.498, 1.942, 7.899], [1.223, 7.071, 13.493], [2.533, 9.209, 17.551], [3.637, 8.085, 9.998], [2.586, 6.978, 9.482], [8.954, -0.154, 19.404], [8.62, 5.064, 6.799], [3.021, 6.167, 8.105], [6.197, 4.328, 16.907], [10.474, 4.895, 10.43], [5.152, 8.164, 10.706], [0.231, 1.341, 11.81], [8.553, 6.139, 11.841], [8.223, 2.621, 12.26], [8.081, 3.752, 11.03], [2.45, 4.68, 5.896], [6.457, 4.384, 8.128], [3.416, 8.642, 6.36], [3.221, 0.674, 7.539], [8.29, 5.808, 9.317], [1.993, 8.897, 7.156], [6.089, 3.212, 7.077], [4.261, 2.644, 12.292], [8.752, 9.887, 7.421], [2.376, 6.126, 6.59], [6.188, 8.374, 7.911], [5.011, 3.895, 6.073], [3.718, 1.53, 9.993], [8.568, 6.444, 13.453], [3.066, 2.351, 11.262], [9.232, 0.253, 6.122], [8.881, 5.12, 10.64], [0.854, 5.569, 13.985], [0.744, 7.982, 7.683], [3.233, 3.182, 7.892], [9.786, 8.64, 7.594], [1.12, 7.626, 9.214], [7.53, 5.58, 7.915], [8.826, 3.444, 6.7], [0.48, 1.343, 7.739], [0.002, 1.269, 6.18], [3.533, 9.895, 5.33], [5.33, 6.688, 11.352], [3.462, 3.5, 6.292], [7.404, 2.807, 6.229], [4.726, 8.61, 7.293], [8.807, 0.345, 8.74], [3.287, 2.171, 5.386], [3.761, 3.141, 19.509], [3.953, 1.818, 8.441], [2.304, 3.593, 10.556], [2.821, 0.724, 5.933], [2.623, 1.431, 17.79], [9.991, 2.781, 5.773], [10.266, -0.113, 12.305], [9.069, 2.975, 8.242], [1.925, 7.789, 16.914], [6.768, 6.92, 7.493], [9.789, 1.638, 8.799], [0.836, 6.633, 6.752], [2.729, 0.175, 16.782], [7.237, 9.408, 7.247], [5.052, 9.22, 11.926], [10.444, 1.725, 10.25], [1.282, 4.609, 12.727], [3.229, 7.18, 5.679], [1.272, 0.677, 5.419], [2.351, 6.097, 10.841], [1.878, 1.485, 12.024], [6.181, 8.552, 9.518], [0.853, 5.236, 20.732], [8.906, 4.995, 21.431], [0.826, 1.574, 21.294], [9.968, 5.003, 25.108], [1.91, 5.008, 25.147], [7.479, 3.26, 23.339], [2.324, 1.494, 19.902], [0.762, -0.247, 24.728], [7.261, 1.256, 17.323], [10.005, 3.252, 23.151], [1.912, 8.502, 25.147], [6.18, 1.443, 21.288], [4.712, 5.014, 25.089], [10.225, -0.205, 21.006], [3.343, 8.507, 23.613], [10.184, 3.305, 20.894], [2.541, 4.876, 19.643], [8.834, 1.475, 21.456], [4.714, 1.514, 25.091], [1.118, -0.168, 19.504], [10.004, 6.754, 23.151], [4.753, 6.759, 23.131], [2.779, 9.412, 13.67], [3.659, -0.207, 19.61], [8.596, 5.01, 23.635], [1.181, 3.19, 19.339], [8.595, 1.51, 23.635], [0.763, 6.755, 24.73], [7.481, 6.762, 23.34], [6.004, -0.238, 24.723], [4.712, 8.512, 25.087], [2.408, 8.633, 19.77], [0.764, 3.254, 24.73], [2.224, -0.246, 23.329], [4.752, 3.258, 23.134], [3.614, 1.519, 21.513], [3.477, 6.811, 19.606], [6.088, 5.02, 20.962], [6.005, 3.261, 24.722], [8.125, 8.595, 17.524], [3.589, 8.557, 21.478], [7.152, 5.012, 25.152], [3.619, 4.93, 21.451], [2.227, 3.258, 23.332], [9.968, 8.51, 25.107], [7.54, 8.552, 19.762], [4.258, 0.24, 16.22], [1.914, 1.504, 25.147], [6.144, 8.508, 21.292], [6.005, 6.762, 24.72], [6.293, 2.981, 19.342], [8.833, 5.601, 17.083], [5.025, 6.761, 20.954], [9.604, 7.282, 17.493], [0.852, 8.353, 21.023], [3.344, 1.507, 23.615], [7.155, 1.514, 25.157], [7.477, -0.236, 23.341], [5.087, 3.248, 21.059], [7.152, 8.513, 25.153], [3.343, 5.009, 23.615], [5.03, -0.262, 21.063], [2.224, 6.757, 23.328], [8.595, 8.513, 23.634], [8.816, 8.562, 21.453], [8.913, 3.035, 19.387], [9.822, 2.734, 16.303], [4.752, -0.24, 23.134], [9.972, 1.504, 25.104], [10.003, -0.25, 23.148], [10.104, 6.724, 21.128], [7.577, 1.447, 19.767], [2.726, 4.891, 17.711], [6.328, 7.006, 19.277], [9.591, 0.684, 16.957], [7.187, 5.916, 14.09], [7.916, 9.943, 13.114], [6.144, 10.081, 14.406], [1.196, 7.264, 18.324], [3.687, 3.09, 15.839], [8.959, -0.188, 15.085], [9.064, 6.975, 19.41], [1.532, 3.273, 16.672], [3.39, 7.419, 12.89], [4.296, 5.639, 13.766], [0.49, 8.042, 16.134], [6.46, 9.856, 16.548], [6.353, -0.307, 19.348], [4.163, 5.254, 15.962], [1.437, 0.324, 15.836], [7.397, 3.277, 13.499], [8.118, 4.035, 15.595], [5.797, 4.757, 12.523], [7.456, 4.942, 19.055], [9.707, 5.455, 14.156], [3.127, 7.283, 16.029], [8.961, 7.974, 13.637], [4.316, 0.403, 13.528], [0.553, 9.261, 14.147], [7.588, 1.231, 11.84], [5.023, 2.402, 17.477], [1.554, 5.036, 15.294]]}, "notes_on_the_results": {"known_limit": "Where our DFT code holds a lanthanide's 4f shell in the core, it uses pslibrary's PAW files with an added f projector. That projector was set by agreement with VASP, so a repeat in VASP isn't wholly independent. "}, "run_times": ["melt and quench of 2 cells with the learned potential PET-MAD, 64 runs (174 atoms): 2,109 to 6,602 s each on 4 vCPUs (AMD EPYC, Intel Xeon).", "r²SCAN relaxation in our DFT code, 126 runs (174 atoms): 210 to 1,578 s each on 16 vCPUs (AMD EPYC, Intel Xeon).", "HSE06 single point in our DFT code, 4 runs (174 atoms): 785 to 1,140 s each on 16 vCPUs (AMD EPYC, Intel Xeon)."]}